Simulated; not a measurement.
{"formula": "MgVO3", "space_group": "Cmcm", "property": "magnetic ordering temperature, exchange couplings and magnons", "method": {"name": "r²SCAN+U (U = 1 eV on V) fit to collinear orders' energies, with a classical Monte Carlo", "program": "The DFT code and UppASD 6.0.2", "known_error": "On oxides and fluorides with a U it was mostly too low, and came within a quarter of the measured ordering temperature for 7 of 9 in our first test but only 1 of 11 in a second, where it gave 0.1 to 2 times the measured one, and it was far too high for a ferromagnetic iodide."}, "notes": ["These values belong to the calculated collinear order, which may well not be the real one, and another order would have others.", "The couplings are from the energies of collinear orders, with the relaxed crystal held. 16 runs were made, in cells of up to 20 atoms. The k-meshes have 36 to 72 points.", "The Curie–Weiss temperature is much rougher than an ordering temperature, and can have the wrong sign where couplings compete.", "A coupling's neighbours are the number of such pairs that an atom of its first site has, on average.", "With the same couplings, quantum spins S would have mean-field and Curie–Weiss temperatures (S + 1)/S times as large as these classical ones.", "With a U the couplings and magnons may still be too strong. Classical spins order too low, which can hide that in the temperature.", "The remaining notes are on the crystal's structure and ground state.", "r²SCAN+U can choose the wrong magnetic order, or give one to a crystal that really has none.", "A U can give moments to a compound with one d electron that really has none, as it does the metal SrVO₃, and VO₂, whose ions really pair."], "caution": "Some of these results are doubtful; see the notes after them.", "structure": {"cell": {"a": 5.258, "b": 10.106, "c": 5.228}, "sites": [["Mg", "4c", 0, 0.0744, 0.25], ["V", "4c", 0, 0.4294, 0.25], ["O", "4c", 0, 0.2662, 0.25], ["O", "8e", 0.2623, 0, 0]], "relaxed_in": "r²SCAN+U (U = 1 eV on V)", "starting_structure": "a calculated one from the Materials Project"}, "values": {"neel_temperature_K": null, "mean_field_temperature_K": 42, "curie_weiss_temperature_K": 39, "model_keeps_the_order": true, "magnon_bandwidth_meV": 44, "fastest_magnon_speed_km_per_s": 1.6, "mean_spins_with_what_they_induce_μB": {"V": 1.0}, "chief_couplings": [{"pair": "V–V", "distance_Å": 2.98, "neighbours": 2, "spins": "parallel", "J_meV": 5.3}, {"pair": "V–V", "distance_Å": 5.19, "neighbours": 4, "spins": "half opposed", "J_meV": -0.02}, {"pair": "V–V", "distance_Å": 5.23, "neighbours": 2, "spins": "parallel", "J_meV": -0.07}, {"pair": "V–V", "distance_Å": 5.26, "neighbours": 2, "spins": "opposed", "J_meV": -0.3}, {"pair": "V–V", "distance_Å": 5.7, "neighbours": 4, "spins": "half opposed", "J_meV": 0.05}, {"pair": "V–V", "distance_Å": 6.04, "neighbours": 4, "spins": "opposed", "J_meV": 0.03}]}, "measured": ["The measured Néel temperature is 5.2 ± 0.5 K, by electron spin resonance and susceptibility, for the crystal whose published structure has space group Cmc2_1 (Choukroun et al., The European Physical Journal B, 2000)."], "ground_state": {"method": "r²SCAN+U", "program": "dft", "energy_above_hull_meV_per_atom": 0, "magnetic_order": "antiferromagnetic", "kind_of_order_is_decided_in_this_method": false}, "notes_on_the_results": {"notes": ["They are fitted to E = −Σ J e·e over pairs of unit vectors, so a positive J favours parallel spins. There are 7 couplings, out to 7.4 Å, which take in those of longer bonds. Of the couplings, 1 is too small to tell from none, and taken as none. The fit misses the energies by 0.01 meV per spin, where those energies span 11 meV per spin.", "All of one atom's couplings add up to: V +10.9 meV. In such a sum each counts as positive where it favours this order. In the model, parallel spins lie 0.40 meV per spin above this order, with the structure held.", "This order isn't quite stable in the model, but cooling it in UppASD finds nothing that is lower by a thousandth of its energy.", "In a classical Monte Carlo (UppASD) it orders at 5.8 K, against 42 K in mean field. In two directions or three the order has next to no stiffness against a slow twist, since its couplings are weak there, or cancel. The Monte Carlo's figure then rests on what little holds the order together, and on the shape of the sample that was simulated, so it isn't given as a value. Whether and where the real crystal orders would also depend on quantum fluctuations and on the anisotropy, which is left out.", "The magnons are from linear spin-wave theory without anisotropy. The long waves' speed in the slowest direction couldn't be settled.", "The remaining notes are on the crystal's structure and ground state.", "The magnetic order is undecided, since the lowest states are too close to rank with confidence.", "The gap depends on the order: in r²SCAN+U and on the same k-points, another state, with a net moment of 1.0 μB per formula unit, has a gap that is 0.14 eV narrower."]}, "run_times": {"this_property": ["r²SCAN+U single point, 14 runs (spin-polarised): from 9 s (10 atoms, 72 k-points) to 32 s (20 atoms, 48 k-points) on 4 vCPUs (AMD EPYC), summing to 4.0 min.", "r²SCAN+U single point, 2 runs (20 atoms, spin-polarised): 6 s (48 k-points) and 8 s (36 k-points) on 16 vCPUs (AMD EPYC).", "UppASD, classical Heisenberg Monte Carlo temperature scan with the model's ground state and spin waves (4 spins and 36 couplings per cell, supercells of some thousands of spins): 47 s on 16 vCPUs (AMD EPYC).", "Together these used 32 vCPU-minutes."]}}